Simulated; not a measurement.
{"formula": "Ba2ScNpO6", "space_group": "Fm-3m", "property": "altermagnetism and spin splitting", "method": {"name": "r²SCAN+U (U = 1 eV on Np)", "program": "dft", "known_error": "Its classing of a given order agreed with a second analysis for all 137 antiferromagnets in our tests, so it is as sure as the calculated order and structure."}, "notes": ["In the calculated order, spins are opposed in half of the Np–Np pairs at 6.00 Å and in all at 8.49 Å. The real crystal's pattern can be another.", "The values leave out spin–orbit coupling.", "The remaining notes are on the crystal's structure and ground state.", "The moments on neptunium are the spins alone, without the orbital moment, which opposes the spin and is usually as large or larger. The real moments on neptunium, and their order, may be quite different, or they may vanish.", "With spin–orbit coupling a gap in r²SCAN+U is usually too narrow, so it needn't be nearer the real one than the gap without.", "r²SCAN+U can choose the wrong magnetic order, or give one to a crystal that really has none."], "caution": "The crystal's structure or ground state is in some doubt; see the notes after the results.", "structure": {"cell": {"a": 8.491}, "sites": [["Ba", "8c", 0.25, 0.25, 0.25], ["Sc", "4a", 0, 0, 0], ["Np", "4b", 0.5, 0.5, 0.5], ["O", "24e", 0.2483, 0, 0]], "relaxed_in": "r²SCAN+U (U = 1 eV on Np)", "starting_structure": "a guess, made by putting other elements into another crystal's structure, and relaxing or resizing it with learned potentials"}, "values": {"is_altermagnet": false, "largest_spin_moment_within_a_sphere_μB": 1.82}, "ground_state": {"method": "r²SCAN+U", "program": "dft", "energy_above_hull_meV_per_atom": 0, "magnetic_order": "antiferromagnetic"}, "notes_on_the_results": {"notes": ["It isn't an altermagnet, since a translation takes one spin's atoms to the other's, which makes the two spins' bands the same at every k-point. None of the orders that were searched is one.", "The remaining notes are on the crystal's structure and ground state.", "An order of the f orbitals strains the crystal by up to 0.4% and shifts atoms by up to 0.01 Å, which is averaged out in the structure that is given."]}}